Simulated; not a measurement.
{"formula": "CoCuGe", "space_group": "P4/nmm", "property": "Bader charges", "method": {"name": "r²SCAN, with Bader's analysis of the density", "program": "our DFT code", "known_error": "In our tests on over 100 crystals, our DFT code's and VASP's mean charges of an element differed by 0.01 e in the median, and by about 0.3 e at most, in perchlorates, where our DFT code's match a calculation with all the electrons."}, "notes": ["A Bader charge is not an oxidation state: in a salt it's usually smaller, and in an alloy it also counts how the atoms share the space.", "Our own script averages the atoms' charges, and gives any maximum of the density on a bond between two like atoms of a non-metal or metalloid to those atoms.", "Electrons between the atoms, as in an electride, count as an atom's unless the density has a maximum there.", "The remaining notes are on the crystal's structure and ground state.", "r²SCAN puts the magnetic metals Cr, Fe and Co too low in energy beside many of their compounds, so one that has been made can seem unstable, most of all where that element is among its competing phases."], "structure": {"origin_choice": 2, "cell": {"a": 3.667, "c": 5.731}, "sites": [["Co", "2a", 0.75, 0.25, 0], ["Cu", "2c", 0.25, 0.25, 0.3236], ["Ge", "2c", 0.25, 0.25, 0.7451]], "relaxed_in": "r²SCAN", "starting_structure": "a calculated one from the Alexandria database"}, "values": {"mean_charges_e": {"Co": -0.11, "Cu": 0.16, "Ge": -0.05}, "mean_basin_volumes_Å3": {"Co": 10.9, "Cu": 12.5, "Ge": 15.1}}, "ground_state": {"method": "r²SCAN", "program": "our DFT code", "energy_above_hull_meV_per_atom": 109, "magnetic_order": "none"}, "run_times": {"this_property": ["Our DFT code, r²SCAN single point with Bader charges (6 atoms, 1,210 k-points): 45 s on 4 vCPUs (Intel Xeon)."]}}